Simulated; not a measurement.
{"formula": "Sr6UO8", "space_group": "Fm-3m", "property": "lattice thermal conductivity", "of": {"temperature_K": 300}, "method": {"name": "the phonons' Boltzmann equation with three-phonon, four-phonon and isotope scattering but none by spins, and wave-like tunnelling between branches, on forces from r²SCAN+U", "program": "The DFT code, phono3py 4.13 and FourPhonon 1.3, with our own scripts for the force constants", "known_error": "In our test of r²SCAN near 300 K on 44 crystals that are bonded in three dimensions, it lay typically 13% above single crystals' measured values and 50% above polycrystals', and one in ten was off by a factor of 2. None of those was a metal or a magnet, or held hydrogen."}, "notes": ["The crystal is taken as perfectly ordered, and any mixing of its elements on one kind of site, as in a solid solution, would usually lower the conductivity, and greatly if their masses differ widely.", "The conductivity is a mean over directions, for the perfect lattice as it is at 0 K, whether or not that survives to this temperature.", "The force constants were fitted to the forces in 42 randomly displaced supercells, with Born charges found by perturbation theory with PBEsol+U, on the crystal as relaxed in that, with a U of 4 eV on uranium.", "The strongest bonds set the cubic forces' share, which says little of a loosely held atom.", "The carriers' medians are weighted by the heat that each mode carries, and that of the free path needn't be the product of the other two. These medians follow whichever modes still carry the heat, so more scattering can raise them.", "Branches are counted from the lowest at each wavevector.", "The phonons' mesh has 729 wavevectors, and a listed mode's share of the heat is that of all its equivalent wavevectors together. The modes nearest Γ also stand for the longer waves that the mesh misses, so their shares, and those of the lowest frequencies, depend on the mesh.", "Tunnelling between branches is in the conductivity, and is left out of the shares of the heat and of the medians.", "The heat capacity and the diffusivity too are the vibrations' alone.", "Wavevectors q are in the reciprocal axes of the conventional cell.", "The vibrations are calculated without spin–orbit coupling, which can shift them with such heavy atoms.", "The remaining notes are on the crystal's structure and ground state.", "The ground state's moments on uranium are the spins alone, without the orbital moments that spin–orbit coupling brings. The real moments on uranium, and their order, may be quite different, or they may vanish.", "In our tests on UO₂, CeO₂ and CeF₃, the gap in r²SCAN+U was about 1 to 3 eV too narrow (against the measured gaps in Chen and Kaltsoyannis, J. Phys. Chem. C 126, 11426, 2022; Lukens et al., Chemical Science, 2023; and Itoh et al., Journal of Luminescence, 2009).", "With spin–orbit coupling a gap in r²SCAN+U is usually too narrow, so it needn't be nearer the real one than the gap without.", "r²SCAN+U can choose the wrong magnetic order, or give one to a crystal that really has none."], "caution": "Some of these results are doubtful; see the notes after them.", "values": {"conductivity_W_per_m_K": 3.8, "isotopically_pure_conductivity_W_per_m_K": 3.8, "conductivity_in_100_nm_grains_W_per_m_K": 2.4, "frequency_below_which_heat_is_carried_in_100_nm_grains_cm-1": {"50%": 61, "90%": 215}, "percent_of_heat_by_the_lowest_three_branches_in_100_nm_grains": 62, "lattice_thermal_diffusivity_mm2_per_s": 1.9, "isochoric_heat_capacity_MJ_per_m3_K": 2.02, "heat_carriers": {"median_free_path_nm": 46, "median_speed_km_per_s": 2.9, "median_lifetime_ps": 15, "percent_of_heat_capacity_that_carries_half_the_heat": 0.42}, "frequency_below_which_heat_is_carried_cm-1": {"50%": 46, "90%": 129}, "percent_of_heat_by_frequency_cm-1": {"0 to 50": 54, "50 to 100": 32, "100 to 150": 6, "150 to 200": 2, "200 to 250": 1, "250 to 300": 1, "over 300": 5}, "percent_of_heat_by_branch": {"1": 17, "2": 32, "3": 28, "4": 2, "5": 1, "6": 5, "7 to 45": 15}, "modes_that_carry_the_most_heat": [{"branch": 3, "at": "q = (1/9, 1/9, 1/9)", "equivalent_wavevectors": 8, "frequency_cm-1": 33, "speed_km_per_s": 5.2, "lifetime_ps": 66, "percent_of_heat": 15.2}, {"branch": 2, "at": "q = (2/9, 2/9, 0)", "equivalent_wavevectors": 12, "frequency_cm-1": 31, "speed_km_per_s": 3.0, "lifetime_ps": 63, "percent_of_heat": 5.8}, {"branch": 1, "at": "q = (2/9, 0, 0)", "equivalent_wavevectors": 6, "frequency_cm-1": 22, "speed_km_per_s": 2.9, "lifetime_ps": 100, "percent_of_heat": 5.2}, {"branch": 2, "at": "q = (2/9, 0, 0)", "equivalent_wavevectors": 6, "frequency_cm-1": 22, "speed_km_per_s": 2.9, "lifetime_ps": 100, "percent_of_heat": 5.2}, {"branch": 3, "at": "q = (2/9, 2/9, 0)", "equivalent_wavevectors": 12, "frequency_cm-1": 52, "speed_km_per_s": 4.6, "lifetime_ps": 15, "percent_of_heat": 3.1}, {"branch": 3, "at": "q = (1/3, 1/9, 1/9)", "equivalent_wavevectors": 24, "frequency_cm-1": 60, "speed_km_per_s": 4.4, "lifetime_ps": 8.5, "percent_of_heat": 3.0}, {"branch": 2, "at": "q = (1/9, 1/9, 1/9)", "equivalent_wavevectors": 8, "frequency_cm-1": 19, "speed_km_per_s": 2.9, "lifetime_ps": 40, "percent_of_heat": 2.9}, {"branch": 1, "at": "q = (1/9, 1/9, 1/9)", "equivalent_wavevectors": 8, "frequency_cm-1": 19, "speed_km_per_s": 2.9, "lifetime_ps": 40, "percent_of_heat": 2.9}], "heat_capacity_weighted_anharmonic_linewidth_percent_of_frequency": 3.7, "cubic_forces_at_classical_thermal_displacements_percent_of_harmonic": 16, "four_phonon_percent_of_heat_carrying_phonons_scattering": 7, "tunnelling_percent_of_conductivity": 8}, "structure": {"cell": {"a": 10.291}, "sites": [["Sr", "24d", 0, 0.25, 0.25], ["U", "4a", 0, 0, 0], ["O", "8c", 0.25, 0.25, 0.25], ["O", "24e", 0.2199, 0, 0]], "relaxed_in": "r²SCAN+U (U = 1 eV on uranium)", "starting_structure": "a calculated one from the Alexandria database"}, "ground_state": {"method": "r²SCAN+U", "program": "dft", "energy_above_hull_meV_per_atom": 42, "magnetic_order": "ferromagnetic", "kind_of_order_is_decided_in_this_method": false}, "notes_on_the_results": {"notes": ["The forces are those of the ferromagnetic state that was calculated, at 0 K. Its spins or orbitals then have less symmetry than the crystal, so the fit averages the force constants over their domains, and misses the harmonic forces by 4.7%. Heat that the spins carry is left out, and so is their scattering of phonons. That scattering would lower the lattice's part, above all where the spins are disordered. In our test at 300 K, MnF₂, MnO and MnTe, and NiO and Fe₂O₃ with a U, came out at 0.7 to 1.4 times their measured conductivities, but Cr₂O₃ at 3.4 times.", "The conductivity would be 7% higher without four-phonon scattering, and unchanged in the relaxation-time approximation.", "Our own correction for the longest sound waves, which phono3py's mesh samples poorly, gives 15% of the conductivity.", "The grains' walls are taken to scatter every phonon. The conductivity in grains includes 0.32 W/(m K) of tunnelling, which was calculated again with the walls' scattering added to the modes' widths.", "Tunnelling isn't calculated again for the mean values without four-phonon scattering and with one isotope of each element, but is held at 0.32 W/(m K).", "By the fitted force constants, the lowest optical mode at Γ is 65 cm⁻¹, with 99% of its kinetic energy on Sr; and the lowest mode of the waves that double the cell, at L, is 60 cm⁻¹, moving the atoms mostly across the wavevector, with 64% of its kinetic energy on Sr and 29% on U. A mode can be low because its atoms are heavy, so these shares needn't show which atom is held most loosely.", "A separate calculation of its harmonic spectrum, by frozen waves, found no imaginary mode at its own wavevectors.", "The remaining notes are on the crystal's structure and ground state.", "The magnetic order is undecided, since the lowest states are too close to rank with confidence. The spins lie 7.3 Å or more apart and hardly couple, so they would be paramagnetic at all but the lowest temperatures.", "The gap depends on the order: in r²SCAN+U and on the same k-points, another state, with opposed spins and no net moment, has a gap that is 0.08 eV wider.", "An order of the f orbitals strains the crystal by up to 0.3%, which is averaged out in the structure that is given."]}, "run_times": {"this_property": ["Drawing of randomly displaced supercells: 1 s on 4 vCPUs (AMD EPYC).", "r²SCAN+U single point, 45 runs (spin-polarised): from 59 s (45 atoms, 9 k-points) to 45 min (75 atoms, 9 k-points) on 16 vCPUs, summing to 9.3 h.", "r²SCAN+U single point (75 atoms, 2×2×2 k-mesh, spin-polarised): 15 min on 32 vCPUs (Intel Xeon).", "PBEsol+U single point, 8 runs (15 atoms, spin-polarised): from 12 s (3×3×3 k-mesh, light settings) to 58 s (75 k-points) on 4 vCPUs (Intel Xeon), summing to 5.2 min.", "PBEsol+U search for the lowest filling of the orbitals, 3 runs (15 atoms, 2×2×2 k-mesh, spin-polarised, light settings): 22 s to 2.7 min each on 4 vCPUs (Intel Xeon), summing to 5.5 min.", "PBEsol+U relaxation (15 atoms, 50 k-points, spin-polarised, 10 steps): 6.2 min on 4 vCPUs (Intel Xeon).", "PBEsol+U relaxation, 2 runs (15 atoms, spin-polarised): 50 s (5×5×5 k-mesh, 2 steps) and 1.7 min (75 k-points, 7 steps) on 16 vCPUs.", "PBEsol+U single point with band energies (15 atoms, 5×5×5 k-mesh, bands at 37 k-points, spin-polarised): 9 s on 16 vCPUs (AMD EPYC).", "PBEsol+U single point with band energies (15 atoms, 5×5×5 k-mesh, bands at 3 k-points, spin-polarised): 57 s on 4 vCPUs (Intel Xeon).", "PBEsol+U DFPT permittivity and Born charges with their ground state (15 atoms, 75 k-points, spin-polarised): 82 s on 16 vCPUs (AMD EPYC).", "phono3py and FourPhonon, phonon Boltzmann transport with three-phonon scattering and randomly sampled four-phonon processes, after a fit of force constants to given forces (15 atoms, 729 three-phonon q-points): 2.0 min on 16 vCPUs (AMD EPYC).", "Together these used 159 vCPU-hours."]}}